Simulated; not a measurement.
{"formula": "NiPdAu", "space_group": "P4/nmm", "property": "optical response and colour of a metal", "method": {"name": "r²SCAN", "program": "dft", "known_error": "In our tests on 21 metals, its reflectance near 633 nm missed the measured one by 4 percentage points in the median, but by 19 to 28 in copper, TiN and AuAl₂, and in an earlier test by 38 in VN."}, "notes": ["The spectrum is that of independent particles, without local fields or spin–orbit coupling. The free electrons' damping isn't calculated, but taken as 0.1 eV. The transitions between bands are smeared by 0.1 eV, and their lifetimes, which would smooth peaks and dips, are left out.", "A reflectance is a flat surface's at normal incidence, and the colour is that of its mirror reflection in daylight. They and ε are means over polarisations. The film is free-standing and has that mean ε, and the sunlight is AM1.5G. The sphere is far smaller than the wavelength, and a value for a range is a mean over photon energy.", "r²SCAN puts the filled d bands of Au too high, so any transitions from them begin too low, in a true metal by some tenths of an eV. These are the figures of the magnetic order that is given, and can change much with that order. The plasma energy and colour can be far off if the moments are false.", "The lowest plasmon is taken as the first energy at which ε₁ rises through zero with an ε₂ under 2, or under 5 if that zero is sharp.", "The remaining notes are on the crystal's structure and ground state.", "r²SCAN can give a metal moments that are too large, or that the real one lacks, and can choose the wrong order."], "caution": "The crystal's structure or ground state is in some doubt; see the notes after the results.", "structure": {"origin_choice": 2, "cell": {"a": 2.8, "c": 11.014}, "sites": [["Ni", "2c", 0.25, 0.25, 0.061], ["Pd", "2c", 0.25, 0.25, 0.7877], ["Au", "2c", 0.25, 0.25, 0.4001]], "relaxed_in": "r²SCAN", "starting_structure": "a calculated one from the Alexandria database"}, "values": {"unscreened_plasma_energy_of_free_electrons_eV": 6.3, "least_unscreened_plasma_energy_over_polarisations_eV": 5.93, "polarisation_of_plasmon_and_onset": "none, as they are those of the mean ε", "lowest_plasmon_eV": null, "interband_onset_eV": null, "reflectance_percent": {"450 nm": 61, "550 nm": 65, "633 nm": 66, "650 nm": 67}, "permittivity_at_633_nm": {"ε1": -11, "ε2": 17}, "interband_ε2": {"0.5 eV": 72, "0.75 eV": 51, "1 eV": 43, "1.25 eV": 32, "1.5 eV": 21, "2 eV": 17, "3 eV": 9.5, "5 eV": 4.9}, "plasmonic_quality_−ε1/ε2_at_633_nm": 0.63, "colour_CIELAB": {"L*": 84, "a*": -1, "b*": 3, "C*": 3}, "sunlight_absorbed_by_an_opaque_piece_percent": 28, "daylight_through_a_10_nm_film_percent": 25, "width_of_hyperbolic_range_eV": 0.0, "absorption_of_a_small_sphere_in_water_um2_per_um3": {"400 to 700 nm": 18, "700 to 1350 nm": 3.6}, "mean_interband_ε2_from_800_to_2500_nm": 42}, "ground_state": {"method": "r²SCAN", "program": "dft", "energy_above_hull_meV_per_atom": 61, "magnetic_order": "ferromagnetic", "kind_of_order_is_decided_in_this_method": false}, "notes_on_the_results": {"notes": ["The free electrons' plasma energy is 6.30 eV (6.5 across c and 5.9 along c). The mean ε₁ first rises through zero at 8.00 eV, but with an ε₂ of 2.9 that is too damped to count as a plasmon. With such a loss a zero counts only if its width is under a fifth of its energy, and this one's width is more than that energy. The mean ε has no plasmon up to 24 eV.", "The mean ε₂ of the transitions between bands is already over 1 at 0.3 eV, the lowest energy that is looked at, so no onset is given.", "At 633 nm, depending on the polarisation, it reflects 67% across c and 64% along c, a contrast of 3 points.", "The absorption of a small sphere of it in water has no strong, clear peak between 0.5 and 5 eV, but rises to 82 μm² per μm³ by 5 eV. The sphere's plasmon needs ε₁ near −3.5 and a small ε₂.", "From 7.34 eV to 8 eV, the highest that is looked at, ε₁ is negative for one polarisation and positive for another. But to count as hyperbolic it has to be larger in size than ε₂ in both, and no such range is 0.05 eV wide. Within that stretch it comes nearest at 7.82 eV, where ε is −0.18 + 3.0i across c and 0.18 + 3.0i along c.", "The remaining notes are on the crystal's structure and ground state.", "The magnetic order is undecided, since the lowest states are too close to rank with confidence."]}, "run_times": {"this_property": ["r²SCAN single point with independent-particle optics (6 atoms, 1,296 k-points, 324-point k-mesh for the optics, 107 bands, k·p interpolation between the k-points, spin-polarised): 2.8 min on 4 vCPUs (Intel Xeon)."]}}